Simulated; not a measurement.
{"formula": "Sr5Mn5O13", "space_group": "P4/m", "property": "vacancy", "of": {"defect": "Sr vacancy", "site": ["Sr", "1a", 0, 0, 0], "charge": 0}, "method": {"name": "r²SCAN+U (U = 1.7 eV on Mn) supercell, relaxed in a fixed cell", "program": "dft", "known_error": ""}, "notes": ["It is in an antiferromagnetic supercell of 138 atoms that repeats every 12.2 Å.", "In the compound the chemical potential of Sr is at most its element's, and wherever it is lower, the vacancy costs less by as much.", "Only the neutral defect was calculated, though in a crystal with a gap a charged one may cost less.", "An element's sites are numbered in the order in which the structure lists them.", "The remaining notes are on the crystal's structure and ground state.", "In our tests on oxides, the gap in r²SCAN with a U missed measured ones by 0.5 eV on average, and was about as often too wide as too narrow.", "r²SCAN+U can choose the wrong magnetic order, or give one to a crystal that really has none."], "values": {"formation_energy_with_its_atom_put_in_its_element_eV": 8.09, "element_as": "fcc Sr (space group Fm-3m, ferromagnetic in r²SCAN, unlike the real metal; the moments lower that metal by about 8 meV per Sr atom)", "change_of_net_moment_muB": 0.0}, "structure": {"cell": {"a": 8.622, "c": 3.812}, "sites": [["Sr", "1a", 0, 0, 0], ["Sr", "4j", 0.2177, 0.3846, 0], ["Mn", "1d", 0.5, 0.5, 0.5], ["Mn", "4k", 0.0985, 0.6942, 0.5], ["O", "1c", 0.5, 0.5, 0], ["O", "4j", 0.0877, 0.6677, 0], ["O", "4k", 0.0981, 0.2136, 0.5], ["O", "4k", 0.2901, 0.5728, 0.5]], "relaxed_in": "r²SCAN+U (U = 1.7 eV on Mn)", "starting_structure": "a measured one from the Crystallography Open Database"}, "ground_state": {"method": "r²SCAN+U", "program": "dft", "energy_above_hull_meV_per_atom": 4, "magnetic_order": "antiferromagnetic"}, "notes_on_the_results": {"notes": ["Of the sites that DFT relaxed, the cheapest is Sr1.", "Relaxing moves the nearest atoms: 12 O by 0.09 Å outwards on average.", "The crystal's gap in r²SCAN+U is 1.11 eV, and the vacancy leaves 2.0 empty states in it, about 0.7 eV above the valence band.", "If Sr's charge in the crystal is +2, as was assumed, its vacancy leaves two holes. A U can hold them on single atoms, so relaxations were started with them on chosen atoms, and with none chosen. In the lowest, they go partly to 2 Mn at 3.4 Å from the empty site. The moment within those atoms' spheres is 2.6 μB, against 3.2 in the crystal. Of the three starts, two ended in that state. The start with none chosen ended with them on no single atom with a U, 0.28 eV higher. No start put a lone hole on a single anion. Other placements may be lower.", "A learned potential (PET-OMat) gave DFT its first guesses, and found no other low minimum by pushing the atoms around this vacancy. Two further starting structures for DFT, on one of the sites, had a new bond between two of the vacancy's anions. Those gave no clearly lower form. Also relaxed: Sr1 from a starting structure with bonded anions, 0.06 eV higher (its largest move is Mn's 0.16 Å); Sr2, 0.20 eV higher (its largest move is O's 0.23 Å); another Sr2, 0.30 eV higher (its largest move is O's 0.22 Å)."]}, "run_times": {"this_property": ["The learned potential PET-OMat, relaxations of a supercell with a vacancy (137 atoms, 3 defect positions): 2.3 min on 16 vCPUs (AMD EPYC).", "r²SCAN+U relaxation in a fixed cell, 16 runs (6 k-points, spin-polarised): from 2.7 min (137 atoms, 7 steps) to 15 min (137 atoms, 14 steps) on 16 vCPUs, summing to 1.7 h.", "r²SCAN+U single point, 4 runs (spin-polarised): from 36 s (46 atoms, 18 k-points) to 4.5 min (137 atoms, 12 k-points) on 16 vCPUs (Intel Xeon), summing to 9.8 min.", "Together these used 31 vCPU-hours.", "Its runs, timed or not, include those on the perfect crystal, but not any shared ones behind its element's energy."]}}